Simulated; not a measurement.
{"material": "AlN with In on 33.3% of the cation sites, as a (0001) film at 0% biaxial strain", "series": ["AlN with 16 X on cation sites, in a cell of 48 formula units, as a film at 0% strain: the element X changes", "AlN with n In on cation sites, in a cell of 48 formula units, as a film at 0% strain: the number n changes", "AlN with 16 In on cation sites, in a cell of 48 formula units, as a film: the strain changes"], "method": "Plane-wave PAW DFT in our DFT code, with static nuclei, in a neutral periodic cell of 48 formula units, Al32In16N48. Structures were searched with the learned potential PET-MAD, which also proposed the steps, and relaxed on r²SCAN+rVV10's forces at the k-point (¼, ¼, ¼). Values in r²SCAN, PBEsol and LDA are each relaxed again in that functional, on its own lattice, and HSE06's are single points on the r²SCAN+rVV10 structures. Energies, gaps and charges are taken on four k-points that include Γ, after a search for lower electronic states, which also tries spin in the main method, and in the others if the gap is narrow. A gap is between the last filled and the first empty level there, a defect's included. The smooth cutoff is centred at 570 eV, or 510 eV in HSE06. The film is a bulk cell with no surfaces, whose plane is held at this strain from the same composition's stress-free wurtzite phase (positive is tensile). Its height is free. The cations are in one fixed quasi-random arrangement. Coordinations are Hoppe's effective ones, with their weighted bond lengths. The dopants' and vacancies' sites aren't searched again in the reversed state, so it can differ in energy. Uniform reversal is a climbing elastic band on which the columns of atoms along c are held in step. The atoms are otherwise free. A barrier is its top over the starting state. That top wasn't tested for a second unstable direction, so a lower way may lie beside it. The polarisation is half the charge that a reversal moves along c, by Berry phases. Those phases, and the images' and the reversed state's energies, are at (¼, ¼, ¼). The steepest slope is the field along c at which the band's own path would run downhill throughout. Nothing is relaxed in a field, so it only estimates the intrinsic coercive field. Real films switch by nuclei and moving walls, at lower fields. The free path holds no atoms, and its barrier depends on the cell's size. It was searched with PET-MAD, on which its way between the saddles rests. The other methods have only the saddle that is highest in the main one.", "known_errors": ["The checks against measurements give mean differences, for r²SCAN+rVV10 unless another method is named. Our marks were set beforehand. A value's is in brackets, and changes between compositions or stresses have to be within 50% of their size, with 80% going the right way.", "The polarisation, against the remanent one of AlScN, AlBN, AlYN, AlGdN, GaScN and ZnMgO films: 7% off on 15 values (mark 10%); the changes are 37% off; 6 of 6 go the right way. This met our marks.", "The steepest slope of a uniform reversal's energy against its polarisation, in stress-free cells, against alloy films' coercive fields: 4.0 times as large on 9 values (mark 50%). This missed our marks. In clamped AlScN it's 6 times. Films switch by nuclei and moving walls.", "That slope's relative changes, against those of coercive fields: the changes are 39% off; 12 of 14 go the right way. This met our marks.", "Barriers have no measured values. Other dopants weren't checked, nor the effects of vacancies.", "VASP's r²SCAN+rVV10 differs by 1% on 6 barriers (of 228 meV per formula unit on average).", "In undoped crystals, on 24 barriers (of 409 meV per formula unit on average), the differences from the RPA are 3% for r²SCAN+rVV10, 4% for r²SCAN, 8% for PBEsol, 4% for LDA and 2% for HSE06.", "The free path is searched twice, the second time harder, and the lower sound one is kept. ", "Our DFT code warns that the Berry phases' mesh is coarse, but 2×2×4 k-points changed 7 polarisations by 0.2% at most.", "Another quasi-random arrangement of the dopants changed 12 uniform barriers by 4% on average, and 19 meV per formula unit at most."], "starting_state": {"r²SCAN+rVV10": {"a_A": 3.242, "c_A": 5.225, "c_over_a": 1.612, "mean_u": 0.3797, "least_and_most_buckling_of_a_column_A": [0.45, 0.75], "volume_per_cation_site_A3": 23.78, "by_element": {"Al": {"coordination": 4.0, "bond_A": 1.909, "bader_charge_e": 2.49}, "In": {"coordination": 4.0, "bond_A": 2.128, "bader_charge_e": 1.55}, "N": {"coordination": 3.7, "bond_A": 1.951, "bader_charge_e": -2.18}}, "mean_stress_in_the_plane_GPa": 0.0}, "gap_eV": {"r²SCAN+rVV10": 2.45, "HSE06": 3.23}}, "uniform_reversal": {"by the layered hexagonal structure": {"motion": "Each buckled layer flattens, and buckles the other way.", "barrier_meV_per_formula_unit": {"r²SCAN+rVV10": 522.9, "r²SCAN": 519.7, "PBEsol": 494.1, "LDA": 513.2, "HSE06": 517.5}, "polarisation_uC_per_cm2": {"r²SCAN+rVV10": 125.7, "r²SCAN": 125.3, "PBEsol": 125.5, "LDA": 127.8}, "steepest_slope_as_a_field_there_and_back_MV_per_cm": {"r²SCAN+rVV10": [41.7, 42.2], "r²SCAN": [41.9, 42.5], "PBEsol": [39.2, 39.6], "LDA": [41.0, 41.3]}, "reversed_state's_energy_meV_per_formula_unit": {"r²SCAN+rVV10": -0.2, "r²SCAN": -0.2, "PBEsol": -0.2, "LDA": -0.2}, "r²SCAN+rVV10": {"anions'_mean_travel_against_the_cations_A": 1.257, "effective_charge_of_an_anion_over_that_travel_e": -2.97, "images": {"charge_switched_uC_per_cm2": [0.0, 5.5, 17.6, 37.4, 63.0, 93.0, 126.5, 159.3, 189.8, 214.9, 234.1, 245.8, 251.4], "energy_meV_per_formula_unit": [0.0, 17.1, 77.4, 193.8, 344.9, 472.4, 523.4, 473.9, 343.3, 193.5, 78.9, 18.1, -0.2], "largest_force_left_eV_per_A": 0.06}}, "top": {"r²SCAN+rVV10": {"a_A": 3.242, "c_A": 4.925, "c_over_a": 1.519, "mean_u": 0.5008, "least_and_most_buckling_of_a_column_A": [-0.01, 0.0], "volume_per_cation_site_A3": 22.41, "by_element": {"Al": {"coordination": 3.4, "bond_A": 1.826, "bader_charge_e": 2.51}, "In": {"coordination": 3.5, "bond_A": 2.05, "bader_charge_e": 1.61}, "N": {"coordination": 3.1, "bond_A": 1.866, "bader_charge_e": -2.21}}, "mean_stress_in_the_plane_GPa": -24.1}, "gap_eV": {"r²SCAN+rVV10": 2.27, "HSE06": 3.01}}}}, "lowest_free_path_found": {"search": "PET-MAD relaxed 10 paths, towards 1 reversed state. The one that was kept, by its r²SCAN+rVV10 top, began as the route by the layered hexagonal structure, taken by single columns. It has 20 high summits in PET-MAD, of which r²SCAN+rVV10 refined 1.", "barrier_meV_per_formula_unit": {"r²SCAN+rVV10": 95.8, "r²SCAN": 89.2, "PBEsol": 93.7, "LDA": 99.2, "HSE06": 87.7}, "r²SCAN+rVV10": {"barrier_eV_per_cell": 4.6, "barrier_over_the_lowest_uniform_one": 0.18, "columns_at_the_top": {"under a fifth of the way": 9, "on their way": 1, "over four fifths of the way": 14}}, "top": {"r²SCAN+rVV10": {"a_A": 3.242, "c_A": 5.351, "c_over_a": 1.651, "mean_u": 0.5274, "least_and_most_buckling_of_a_column_A": [-0.8, 0.78], "volume_per_cation_site_A3": 24.35, "by_element": {"Al": {"coordination": 3.9, "bond_A": 1.897, "bader_charge_e": 2.5}, "In": {"coordination": 4.0, "bond_A": 2.128, "bader_charge_e": 1.56}, "N": {"coordination": 3.6, "bond_A": 1.941, "bader_charge_e": -2.19}}, "mean_stress_in_the_plane_GPa": -0.9}, "gap_eV": {"r²SCAN+rVV10": 2.02, "HSE06": 2.79}}}, "changes": {"from": "AlN with In on 33.3% of the cation sites, stress-free", "the barrier to uniform reversal by the layered hexagonal structure, in meV per formula unit": {"r²SCAN+rVV10": 176.2, "r²SCAN": 164.0, "PBEsol": 176.7, "LDA": 188.3, "HSE06": 167.0, "methods_agree_on_the_sign": "yes"}, "the barrier on the lowest free path found, in meV per formula unit": {"r²SCAN+rVV10": 0.4, "r²SCAN": 0.2, "PBEsol": 0.4, "LDA": 0.5, "HSE06": 0.3, "methods_agree_on_the_sign": "too close to tell"}, "the polarisation that reverses by the layered hexagonal structure, in μC/cm²": {"r²SCAN+rVV10": 0.0, "r²SCAN": 0.0, "PBEsol": 0.0, "LDA": 0.0, "methods_agree_on_the_sign": "too close to tell"}}, "r²SCAN+rVV10_structure_at_the_top_by_the_layered_hexagonal_structure": {"cell_A": [[9.725, 0.0, 0.0], [0.0, 11.23, 0.0], [0.0, 0.0, 9.851]], "fractional_positions": {"Al": "0.9984 0.0191 0.0063; 0.1602 0.2478 0.9713; 0.9965 0.1661 0.2566; 0.9935 0.0018 0.4429; 0.1619 0.2478 0.4703; 0.9929 0.1625 0.6861; 0.1547 0.4105 0.7075; 0.9967 0.6770 0.2148; 0.1631 0.9267 0.2256; 0.9917 0.4987 0.4818; 0.9892 0.6659 0.7124; 0.1556 0.9228 0.7189; 0.3355 0.1679 0.2303; 0.5036 0.4076 0.2261; 0.5062 0.2477 0.4758; 0.3343 0.4980 0.9667; 0.5028 0.7384 0.9299; 0.5035 0.9283 0.2234; 0.5108 0.7494 0.4993; 0.5094 0.9134 0.7122; 0.8384 0.2479 0.9688; 0.6652 0.1628 0.2521; 0.6730 0.9967 0.4820; 0.8300 0.2489 0.4726; 0.6775 0.1605 0.6993; 0.8370 0.4103 0.7024; 0.6676 0.4991 0.9592; 0.8301 0.9227 0.2391; 0.6745 0.5014 0.4786; 0.8308 0.7524 0.4805; 0.6779 0.6671 0.7079; 0.8427 0.9212 0.7064", "In": "0.1619 0.4106 0.2241; 0.9988 0.4883 0.9537; 0.1640 0.7590 0.9689; 0.1554 0.7513 0.4642; 0.3387 0.9956 0.9728; 0.5048 0.2552 0.9719; 0.3411 0.0001 0.4703; 0.3262 0.1641 0.7207; 0.5081 0.4172 0.7168; 0.3377 0.6713 0.2158; 0.3358 0.4924 0.4666; 0.3211 0.6681 0.7146; 0.6692 0.0004 0.9646; 0.8322 0.4122 0.2272; 0.8269 0.7568 0.9628; 0.6663 0.6724 0.2260", "N": "0.9909 0.0071 0.2338; 0.1642 0.2298 0.2428; 0.9959 0.1638 0.4701; 0.1463 0.4102 0.4663; 0.0005 0.0051 0.7163; 0.1450 0.2519 0.7002; 0.9991 0.1759 0.9734; 0.1831 0.4048 0.9670; 0.9973 0.5214 0.2259; 0.1520 0.7595 0.2197; 0.9800 0.6572 0.5019; 0.1547 0.9294 0.4315; 0.9972 0.4957 0.7112; 0.1429 0.7650 0.7138; 0.9967 0.6627 0.9271; 0.1508 0.9337 0.0138; 0.3409 0.0042 0.2254; 0.5022 0.2459 0.2328; 0.3352 0.1847 0.4698; 0.5220 0.4075 0.4771; 0.3292 0.9786 0.7185; 0.5178 0.2351 0.7146; 0.3201 0.1745 0.9816; 0.5020 0.4343 0.9650; 0.3483 0.4902 0.2149; 0.5017 0.7759 0.2136; 0.3487 0.6757 0.4705; 0.5195 0.9094 0.5066; 0.3145 0.4866 0.7193; 0.5152 0.7460 0.7162; 0.3423 0.6598 0.9604; 0.5054 0.8973 0.9298; 0.6653 0.0010 0.2397; 0.8316 0.2344 0.2501; 0.6663 0.1606 0.4670; 0.8334 0.4132 0.4753; 0.6777 0.9998 0.7076; 0.8332 0.2474 0.6919; 0.6838 0.1737 0.9847; 0.8146 0.4040 0.9550; 0.6520 0.4955 0.2337; 0.8472 0.7630 0.2376; 0.6696 0.6661 0.4779; 0.8360 0.9169 0.4661; 0.6900 0.5079 0.7047; 0.8300 0.7599 0.7067; 0.6572 0.6561 0.9566; 0.8545 0.9295 0.9806"}}, "run_times": ["one route's r²SCAN+rVV10 relaxations and elastic bands in our DFT code, with starts and steps from PET-MAD (96 atoms): 1,555 s on 8 vCPUs (Intel Xeon).", "a search for paths with PET-MAD, and its r²SCAN+rVV10 saddles in our DFT code, 2 runs (96 atoms): 2,597 to 8,024 s each on 16 vCPUs (AMD EPYC, Intel Xeon).", "r²SCAN+rVV10 single points in our DFT code, with a search for lower electronic states and Bader charges (96 atoms): 290 s on 8 vCPUs (AMD EPYC).", "the phases, bands and saddle relaxed again in r²SCAN, in our DFT code, with steps from PET-MAD (96 atoms): 474 s on 8 vCPUs (AMD EPYC).", "r²SCAN single points in our DFT code, with a search for lower electronic states (96 atoms): 135 s on 8 vCPUs (Intel Xeon).", "the phases, bands and saddle relaxed again in PBEsol, in our DFT code, with steps from PET-MAD (96 atoms): 473 s on 8 vCPUs (Intel Xeon).", "PBEsol single points in our DFT code, with a search for lower electronic states (96 atoms): 105 s on 8 vCPUs (Intel Xeon).", "the phases, bands and saddle relaxed again in LDA, in our DFT code, with steps from PET-MAD (96 atoms): 410 s on 8 vCPUs (Intel Xeon).", "LDA single points in our DFT code, with a search for lower electronic states (96 atoms): 50 s on 8 vCPUs (AMD EPYC).", "HSE06 single points in our DFT code, with a search for lower electronic states (96 atoms): 638 s on 16 vCPUs (Intel Xeon).", "r²SCAN+rVV10 single points in our DFT code, with a search for lower electronic states and Berry phases (96 atoms): 313 s on 8 vCPUs (Intel Xeon).", "r²SCAN single points in our DFT code, with a search for lower electronic states and Berry phases (96 atoms): 387 s on 8 vCPUs (Intel Xeon).", "PBEsol single points in our DFT code, with a search for lower electronic states and Berry phases (96 atoms): 138 s on 8 vCPUs (Intel Xeon).", "LDA single points in our DFT code, with a search for lower electronic states and Berry phases (96 atoms): 146 s on 8 vCPUs (Intel Xeon)."]}